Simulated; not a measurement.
{"formula": "La4Ni2Ag", "space_group": "Cmcm", "property": "relaxed structure and formation energy", "method": {"name": "r²SCAN", "program": "dft", "known_error": "On alloys and other crystals with few anions or none in our tests, it missed measured formation enthalpies by 0.05 eV per atom and volumes by 1.5% on average. Its competing phases and elements may have used any of our builds. Put on one zero, their energies agreed within 0.13 meV per atom in nine of ten, but about one magnetic run in fifty ended in another state."}, "notes": ["DFT took every step of the relaxation. No distortion of lower symmetry was looked for, except any that an order of spins or orbitals brings, so the crystal may be unstable against one.", "The hull is built from a list of measured and predicted phases of these elements, in the same method. Most of those were relaxed by a learned potential and then loosely by DFT, which in a few left the potential's cell as it was.", "In our tests the cohesive energies of 22 transition metals missed by 0.4 eV per atom on average, and a compound carries its elements' errors in proportion.", "The states at the Fermi level are averaged over about 0.1 eV.", "A label such as La1 counts that element's sites, in the structure's order.", "The formation energy is relative to double hcp La, ferromagnetic fcc Ni and fcc Ag.", "Our list of phases has no other structure of this formula, so none was compared."], "caution": "Some of these results are doubtful; see the notes after them.", "values": {"formation_energy_eV_per_atom": -0.179, "energy_above_hull_meV_per_atom": 70, "cohesive_energy_eV_per_atom": 4.16, "band_gap_eV": 0.0, "states_at_fermi_level_per_eV_per_atom": 0.8, "unenhanced_sommerfeld_coefficient_mJ_per_K2_per_mol_of_atoms": 1.88, "density_g_per_cm3": 6.57, "volume_Å3_per_atom": 28.19, "magnetic_order": "none", "dimensions_of_bonding": 3, "is_polar": false, "nearest_neighbours_Å": {"La–Ni": 2.66, "La–Ag": 3.25}, "neighbours": {"La1": "4 Ni at 2.88 Å, 6 La (2 at 3.72 and 4 at 4.00 Å) and 2 Ag at 3.75 Å", "La2": "2 Ni at 2.75 Å (147° apart), 3 Ag (2 at 3.25 and 1 at 4.00 Å) and 4 La at 3.96 Å", "La3": "3 Ni (1 at 2.66 and 2 at 3.01 Å), 2 Ag at 3.29 Å and 8 La at 3.72 to 4.00 Å", "Ni": "6 La at 2.66 to 3.01 Å [octahedron, uneven bonds, angles 78 to 105°]", "Ag": "9 La (6 at 3.25 to 3.29 and 3 at 3.75 to 4.00 Å)"}, "shortest_distances_of_other_pairs_Å": {"Ni–Ni": 3.52}, "lowest_mixture_of_other_formulas": [{"formula": "La12Ni6Ag", "space_group": "Im-3", "share_of_atoms": 0.679, "formation_energy_eV_per_atom": -0.23, "structure_is_from": "Alexandria"}, {"formula": "La4Ni2Ag3", "space_group": "P2/m", "share_of_atoms": 0.321, "formation_energy_eV_per_atom": -0.289, "structure_is_by_analogy": true}], "energy_above_that_mixture_meV_per_atom": 70}, "structure": {"cell": {"a": 4.557, "b": 12.648, "c": 13.692}, "sites": [["La", "4a", 0, 0, 0], ["La", "4c", 0, 0.4372, 0.25], ["La", "8f", 0, 0.2687, 0.6099], ["Ni", "8f", 0, 0.3756, 0.0576], ["Ag", "4c", 0, 0.1208, 0.25]], "relaxed_in": "r²SCAN", "before_relaxation": {"source": "a calculated one from the Alexandria database", "space_group": "Cmcm", "cell": {"a": 4.471, "b": 12.83, "c": 13.947}, "sites": [["La", "4a", 0, 0, 0], ["La", "4c", 0, 0.4381, 0.25], ["La", "8f", 0, 0.2668, 0.6115], ["Ni", "8f", 0, 0.3724, 0.0594], ["Ag", "4c", 0, 0.1215, 0.25]]}}, "notes_on_the_results": {"notes": ["Started from a learned potential's guess instead, DFT relaxes the crystal into another form, which isn't clearly lower.", "No lower state came from starting with parallel spins."]}, "run_times": {"relaxation_and_ground_state": ["The learned potential PET-OMat, first guess at the structure, which DFT may not use (14 atoms): 11 s on 4 vCPUs (AMD EPYC).", "r²SCAN single point, 15 runs (14 atoms): from 33 s (80 k-points, light settings) to 4.0 min (80 k-points, spin-polarised, light settings) on 4 vCPUs (Intel Xeon), summing to 38 min.", "r²SCAN single point, 2 runs (14 atoms): 30 s (240 k-points) and 32 s (288 k-points) on 16 vCPUs.", "r²SCAN relaxation, 3 runs (14 atoms): from 17 s (40 k-points, 4 steps) to 70 s (96 k-points, spin-polarised, 6 steps) on 16 vCPUs (Intel Xeon), summing to 2.5 min.", "r²SCAN single point with band energies (14 atoms, 180 k-points, bands at 130 k-points): 39 s on 16 vCPUs (Intel Xeon).", "Together these used 3.7 vCPU-hours."]}}